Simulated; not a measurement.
{"material": "amorphous LaScO₃ on 4H-SiC", "family": "amorphous insulators on GaN and silicon carbide", "design": {"channel": "4H-SiC", "host": "La", "guest": "Sc", "share": 0.5, "nitrogen": 0}, "what": "one cell of amorphous LaScO₃", "formula": "La20Sc20O60", "method": "Quenched from the melt with the learned potential PET-MAD, which also gave the vibrations, and relaxed with its cell in r²SCAN (our DFT code). The gap with vibrations is from one snapshot, so its difference from the gap at rest is noisy. A gap is at Γ. It passes over one filled level for every 20 anions, and up to as many empty ones that are spread over fewer than ten atoms. The optical permittivity is from r²SCAN in VASP.", "check_against_measurements": {"summary": "Barriers for holes were compared with 18 photoemission values from three groups, mostly of simple oxides on GaN. A change of insulator within one group's values was 0.63 eV off, against 1.03 eV for predicting no change, but among the metal oxides alone it was hardly better than predicting no change. Barriers for electrons failed the same check (1.6 eV off, no better than no change), and oxynitrides, the interface's own dipole and the other properties are unchecked.", "properties": {"barrier for holes": {"bar": "missed, with an error in a change of 0.63 eV, where 0.5 was allowed and predicting no change gives 1.03", "least_change_taken_as_resolved": "0.65 eV"}}, "failed": {"barrier for electrons": "an error in a change of 1.63 eV, against a bar of 0.50 and 1.60 for predicting no change"}}, "known_limit": "Against 12 measured cases on GaN and SiC, ten of this method's conduction edges were within about 0.8 eV, as often high as low. MgO's was about 3 eV too low, and that of an oxide of Al and Ti 1.5 eV too high. So a change in the barrier for electrons between insulators was no better than predicting none.", "caveats": ["By our own rule, a cell is partly crystallised if its cations' strongest Bragg peak is over half a perfect crystal's. Glassy ones have 0.15 to 0.4 of it, and some lie between.", "The hybrid's gaps of these glasses can miss those of real films by about 2 eV either way. Silica's is 9.9 eV against a measured 8.9 (Afanas'ev and Stesmans, 2000), and MgO's barriers on GaN are 2.3 eV for holes and 0.1 for electrons, against a measured 1.2 and 2.8 (Supardan and colleagues, 2019)."], "quench_ps": 14.1, "partly_crystallised": false, "density_g_cm3": 4.922, "optical_permittivity_zz": 4.083, "gap_ev": {"r2scan": 3.955, "hse06": 5.014, "dielectric_dependent_pbe0": 5.714, "dielectric_dependent_pbe0_with_vibrations": 5.523}, "cations": {"La": {"anions_around": 6.5, "median_bond_angstrom": 2.457}, "Sc": {"anions_around": 5.3, "median_bond_angstrom": 2.083}}, "largest_force_left_ev_angstrom": 0.032, "structure_from_learned_potential": {"lattice_angstrom": [[11.65, 0.0, 0.0], [0.0, 11.65, 0.0], [0.0, 0.0, 11.65]], "sites_fractional": [["O", 0.9943, 0.3675, 0.5458], ["Sc", 0.1443, 0.3519, 0.4621], ["O", 0.9721, 0.5912, 0.0716], ["O", 0.913, 0.3883, 0.8679], ["La", 0.9971, 0.2711, 0.7261], ["Sc", 0.0255, 0.2086, 0.1692], ["O", 0.7418, 0.1697, 0.4094], ["Sc", 0.7244, 0.0051, 0.3914], ["O", 0.7874, 0.6976, 0.4292], ["O", 0.8808, 0.6804, 0.6739], ["La", 0.3282, 0.4203, 0.2139], ["O", 0.243, 0.2247, 0.5055], ["Sc", 0.0636, 0.6942, 0.7009], ["O", 0.1475, 0.3825, 0.846], ["O", 0.5516, 0.2541, 0.567], ["La", 0.3743, 0.7744, 0.1476], ["La", 0.5924, 0.3054, 0.3672], ["La", 0.8569, 0.4838, 0.1966], ["O", 0.9967, 0.1089, 0.0048], ["La", 0.71, 0.8031, 0.0853], ["O", 0.1345, 0.8015, 0.3813], ["O", 0.1887, 0.4915, 0.0679], ["Sc", 0.01, 0.739, 0.9831], ["La", 0.7087, 0.1434, 0.6674], ["O", 0.3513, 0.2323, 0.7725], ["O", 0.4481, 0.1412, 0.9988], ["O", 0.5485, 0.1116, 0.7743], ["O", 0.8329, 0.1789, 0.8326], ["O", 0.7628, 0.9335, 0.241], ["Sc", 0.1965, 0.638, 0.4189], ["Sc", 0.9024, 0.0171, 0.8639], ["O", 0.2434, 0.4644, 0.3936], ["La", 0.5535, 0.4519, 0.6464], ["O", 0.0308, 0.8822, 0.8895], ["O", 0.8074, 0.4008, 0.3777], ["O", 0.8966, 0.1666, 0.5822], ["O", 0.5539, 0.4708, 0.4564], ["O", 0.9398, 0.8331, 0.1193], ["O", 0.0925, 0.0172, 0.4836], ["Sc", 0.8695, 0.0203, 0.1315], ["La", 0.8972, 0.5482, 0.5102], ["La", 0.607, 0.6268, 0.3552], ["La", 0.1323, 0.9598, 0.0725], ["O", 0.5981, 0.9666, 0.5002], ["O", 0.2145, 0.1907, 0.1365], ["O", 0.0502, 0.2639, 0.3382], ["Sc", 0.4917, 0.2575, 0.8699], ["O", 0.7094, 0.621, 0.1747], ["La", 0.9455, 0.8133, 0.3301], ["Sc", 0.3804, 0.124, 0.1511], ["O", 0.55, 0.732, 0.534], ["O", 0.0223, 0.613, 0.8552], ["O", 0.5161, 0.8226, 0.7605], ["O", 0.31, 0.9351, 0.6826], ["O", 0.2773, 0.6309, 0.2505], ["O", 0.3118, 0.9697, 0.1785], ["O", 0.8493, 0.9276, 0.4779], ["Sc", 0.4663, 0.8582, 0.4473], ["La", 0.8102, 0.5462, 0.8133], ["O", 0.444, 0.5995, 0.7595], ["O", 0.5174, 0.4581, 0.2209], ["O", 0.3923, 0.3718, 0.974], ["La", 0.3924, 0.1311, 0.6017], ["O", 0.0274, 0.035, 0.2294], ["O", 0.7497, 0.3894, 0.0539], ["Sc", 0.041, 0.464, 0.9626], ["O", 0.68, 0.654, 0.9253], ["La", 0.7251, 0.808, 0.6055], ["Sc", 0.893, 0.2592, 0.4314], ["O", 0.3373, 0.9828, 0.4509], ["Sc", 0.1598, 0.9378, 0.7792], ["O", 0.5083, 0.7961, 0.2941], ["O", 0.821, 0.9689, 0.7113], ["O", 0.0524, 0.0743, 0.7473], ["Sc", 0.381, 0.7456, 0.6742], ["O", 0.8495, 0.1875, 0.158], ["O", 0.2336, 0.7185, 0.767], ["La", 0.2319, 0.2262, 0.9299], ["O", 0.9877, 0.3494, 0.0803], ["Sc", 0.2028, 0.8839, 0.5209], ["O", 0.0219, 0.6014, 0.3129], ["O", 0.4244, 0.6261, 0.004], ["O", 0.7904, 0.9663, 0.9876], ["O", 0.0942, 0.6046, 0.5604], ["O", 0.1643, 0.7506, 0.0637], ["Sc", 0.8514, 0.2673, 0.9907], ["La", 0.4461, 0.9766, 0.8712], ["Sc", 0.5261, 0.7068, 0.8846], ["La", 0.2885, 0.5422, 0.883], ["O", 0.3176, 0.7455, 0.5108], ["La", 0.2013, 0.0941, 0.35], ["O", 0.7488, 0.4782, 0.6437], ["O", 0.4204, 0.2249, 0.2791], ["O", 0.603, 0.381, 0.8367], ["O", 0.0727, 0.8585, 0.6431], ["Sc", 0.9641, 0.0018, 0.5971], ["La", 0.5792, 0.4791, 0.034], ["O", 0.5222, 0.8394, 0.0068], ["Sc", 0.1242, 0.6158, 0.1697], ["O", 0.2464, 0.0133, 0.9134]]}, "structure_after_r2scan": {"lattice_angstrom": [[11.227, -0.375, -0.084], [-0.375, 11.839, -0.31], [-0.084, -0.31, 11.791]], "sites_fractional": [["O", 0.9935, 0.3652, 0.5419], ["Sc", 0.1521, 0.3627, 0.4657], ["O", 0.9667, 0.593, 0.0615], ["O", 0.886, 0.3879, 0.8922], ["La", 0.9561, 0.291, 0.7265], ["Sc", 0.0294, 0.2114, 0.1697], ["O", 0.7338, 0.1568, 0.4034], ["Sc", 0.722, 0.9924, 0.3859], ["O", 0.7881, 0.6857, 0.4289], ["O", 0.8631, 0.6687, 0.6809], ["La", 0.311, 0.4083, 0.2129], ["O", 0.2671, 0.2519, 0.4929], ["Sc", 0.058, 0.7012, 0.6943], ["O", 0.125, 0.3811, 0.8389], ["O", 0.5469, 0.2482, 0.5605], ["La", 0.3825, 0.7975, 0.1507], ["La", 0.5963, 0.3031, 0.3696], ["La", 0.8581, 0.488, 0.2042], ["O", 0.0015, 0.1058, 0.004], ["La", 0.7129, 0.7939, 0.0846], ["O", 0.1273, 0.8147, 0.3836], ["O", 0.1911, 0.4925, 0.0608], ["Sc", 0.0149, 0.7393, 0.9763], ["La", 0.6938, 0.1209, 0.6456], ["O", 0.354, 0.2645, 0.7871], ["O", 0.5107, 0.1211, 0.9982], ["O", 0.5326, 0.1191, 0.7631], ["O", 0.8167, 0.1714, 0.8419], ["O", 0.7693, 0.9266, 0.2378], ["Sc", 0.1833, 0.6492, 0.4097], ["Sc", 0.8948, 0.0231, 0.8635], ["O", 0.2377, 0.4824, 0.3891], ["La", 0.5584, 0.4235, 0.659], ["O", 0.0363, 0.8781, 0.8839], ["O", 0.8165, 0.3816, 0.3675], ["O", 0.8924, 0.161, 0.5755], ["O", 0.6143, 0.476, 0.4815], ["O", 0.9412, 0.8298, 0.1091], ["O", 0.1186, 0.0394, 0.5027], ["Sc", 0.8725, 0.0156, 0.1284], ["La", 0.8685, 0.5274, 0.5186], ["La", 0.5895, 0.6236, 0.3593], ["La", 0.1379, 0.9677, 0.0695], ["O", 0.6121, 0.962, 0.5178], ["O", 0.2103, 0.2013, 0.1298], ["O", 0.0625, 0.2648, 0.3384], ["Sc", 0.4996, 0.2501, 0.8872], ["O", 0.703, 0.6181, 0.1804], ["La", 0.9378, 0.8034, 0.3239], ["Sc", 0.3938, 0.1526, 0.1193], ["O", 0.5416, 0.7317, 0.5332], ["O", 0.0317, 0.6086, 0.8482], ["O", 0.5199, 0.8109, 0.7581], ["O", 0.3054, 0.9574, 0.6863], ["O", 0.2829, 0.6525, 0.2495], ["O", 0.3243, 0.9909, 0.1654], ["O", 0.856, 0.9275, 0.4698], ["Sc", 0.4665, 0.8644, 0.453], ["La", 0.8069, 0.5437, 0.8259], ["O", 0.4437, 0.5826, 0.7402], ["O", 0.5049, 0.4622, 0.2439], ["O", 0.4003, 0.314, 0.0267], ["La", 0.3666, 0.1429, 0.6193], ["O", 0.0344, 0.0423, 0.2263], ["O", 0.7268, 0.3731, 0.0833], ["Sc", 0.0325, 0.4598, 0.9702], ["O", 0.6759, 0.649, 0.9316], ["La", 0.7342, 0.8044, 0.6038], ["Sc", 0.8988, 0.2493, 0.4252], ["O", 0.3495, 0.9898, 0.4521], ["Sc", 0.1548, 0.958, 0.7797], ["O", 0.5234, 0.8149, 0.3013], ["O", 0.8217, 0.9673, 0.7051], ["O", 0.0553, 0.0918, 0.7562], ["Sc", 0.3992, 0.721, 0.655], ["O", 0.8463, 0.177, 0.1567], ["O", 0.2404, 0.707, 0.7476], ["La", 0.2051, 0.2287, 0.9219], ["O", 0.982, 0.35, 0.0893], ["Sc", 0.2062, 0.896, 0.5257], ["O", 0.0284, 0.6075, 0.2956], ["O", 0.4165, 0.6115, 0.9869], ["O", 0.7895, 0.9548, 0.9829], ["O", 0.0743, 0.6145, 0.5492], ["O", 0.1751, 0.7574, 0.0566], ["Sc", 0.8285, 0.2631, 0.0053], ["La", 0.4585, 0.9709, 0.8685], ["Sc", 0.5221, 0.6971, 0.8806], ["La", 0.2659, 0.5521, 0.8563], ["O", 0.3134, 0.7571, 0.5064], ["La", 0.2239, 0.1026, 0.3454], ["O", 0.7787, 0.4209, 0.6694], ["O", 0.419, 0.2258, 0.2715], ["O", 0.5958, 0.3938, 0.8573], ["O", 0.0673, 0.8654, 0.6423], ["Sc", 0.9715, 0.0124, 0.5939], ["La", 0.5702, 0.482, 0.0509], ["O", 0.5203, 0.8293, 0.0016], ["Sc", 0.1353, 0.6238, 0.1573], ["O", 0.2579, 0.0335, 0.9152]]}, "run_times": ["r²SCAN and HSE06 on the channel's crystal in our DFT code (8 atoms): 8 s on 16 vCPUs (Intel Xeon).", "melt, quench and vibrations of the glass with PET-MAD, 6 runs (100 atoms): 2,043 to 2,118 s each on 4 vCPUs (AMD EPYC).", "r²SCAN relaxation of the glass in our DFT code, 6 runs (100 atoms): 109 to 695 s each on 16 vCPUs (AMD EPYC, Intel Xeon).", "levels of the glass in our DFT code, once with HSE06 and twice with dielectric-dependent PBE0, 6 runs (100 atoms): 292 to 590 s each on 16 vCPUs (AMD EPYC, Intel Xeon).", "melt and quench of the insulator on the channel with PET-MAD, 10 runs (270 atoms): 639 to 3,447 s each on 16 vCPUs (AMD EPYC, Intel Xeon).", "r²SCAN relaxation of the stack in our DFT code, 10 runs (366 atoms): 250 to 533 s each on 16 vCPUs (AMD EPYC, Intel Xeon)."]}